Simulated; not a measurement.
{"formula": "K4PdAs2S8", "space_group": "P-1", "property": "band gap under pressure", "method": {"name": "r²SCAN+rVV10, from cells of slightly less and more volume with the shape and atoms relaxed, at 0 K", "program": "dft", "known_error": "In our tests of r²SCAN on nine mostly stiff crystals without moments, the gap's dE/d ln V was on average 1.0 eV from the measured one and its dE/dP 7 meV per GPa, though a soft crystal's error per GPa can be many times that."}, "notes": ["The remaining notes are on the crystal's structure and ground state.", "The gap in r²SCAN+rVV10 is typically 20 to 30% too narrow, by our tests."], "caution": "Some of these results are doubtful; see the notes after them.", "structure": {"cell": {"a": 6.366, "b": 6.894, "c": 9.089, "alpha": 88.05, "beta": 82.96, "gamma": 84.06}, "sites": [["K", "2i", 0.2477, 0.7902, 0.5292], ["K", "2i", 0.2985, 0.3394, 0.1378], ["Pd", "1a", 0, 0, 0], ["As", "2i", 0.1717, 0.2782, 0.7359], ["S", "2i", 0.1497, 0.8136, 0.1902], ["S", "2i", 0.2133, 0.5531, 0.8238], ["S", "2i", 0.2476, 0.266, 0.4994], ["S", "2i", 0.331, 0.0377, 0.8615]], "relaxed_in": "r²SCAN+rVV10", "starting_structure": "a calculated one from the Open Quantum Materials Database"}, "values": {"gap_slope_with_pressure_meV_per_GPa": -21.8, "gap_slope_with_log_volume_eV": 0.4, "least_direct_gap_slope_with_log_volume_eV": 0.4, "hydrostatic_bulk_modulus_GPa": 18.5}, "ground_state": {"method": "r²SCAN+rVV10", "program": "dft", "energy_above_hull_meV_per_atom": 0, "band_gap_eV": 1.8, "magnetic_order": "none"}, "notes_on_the_results": {"notes": ["With 2% less and more volume (steps of 0.02 in ln V), and the shape and atoms relaxed, the pressure changes by +0.39 and −0.35 GPa, which is a bulk modulus of 18.5 GPa. Each 1% of volume changes a by 0.33%, b by 0.31% and c by 0.33%, and the angles too.", "The r²SCAN+rVV10 gap changes by −7 meV when squeezed and by +9 meV when stretched, so dE/d ln V is 0.40 eV and dE/dP is −21.8 meV per GPa.", "The gap stays direct, so the least direct gap has nearly the same slope.", "A slope of under 1 eV in the volume is within the method's error, so even its sign is unsure."]}, "run_times": {"this_property": ["r²SCAN+rVV10 relaxation in a fixed cell, 11 runs (15 atoms, 108 k-points): from 9 s (1 step) to 26 s (6 steps) on 16 vCPUs (AMD EPYC), summing to 3.1 min.", "r²SCAN+rVV10 single point with band energies, 3 runs (15 atoms, 24 k-points, bands at 69 k-points): 6 to 8 s each on 16 vCPUs (AMD EPYC), summing to 21 s.", "Together these used 55 vCPU-minutes."]}}